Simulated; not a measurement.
{"formula": "TiO(IO3)2", "space_group": "Cmc2_1", "property": "Pockels effect", "method": {"name": "r²SCAN perturbation theory for χ⁽²⁾, the Raman tensors and the Born charges, and r²SCAN+rVV10 finite displacements for the vibrations at Γ, in a clamped cell at 0 K and at low optical frequency", "program": "The DFT code, with our own scripts for combining those by Veithen, Gonze and Ghosez's formula", "known_error": "In our tests on ten bulk crystals with gaps over 1.5 eV in r²SCAN, a main entry was typically 16% from the measured one and 0.6 to 1.3 times it, but three or four times off against films of AlN and GaN, and other entries were rougher."}, "notes": ["r is in Voigt's notation, with x, y and z along a, b and c. Symmetry gives the entries that aren't listed, and all change sign in the inverted crystal.", "Each largest value is over all polarisations of the light and directions of the field. The field's sense, which isn't given, is the one that makes r positive, and its parts' signs follow that.", "A field E changes the refractive index n by −n³rE/2.", "The values leave out spin–orbit coupling.", "The remaining notes are on the crystal's structure and ground state.", "The gap in r²SCAN+rVV10 is typically 20 to 30% too narrow, by our tests."], "structure": {"cell": {"a": 10.173, "b": 8.062, "c": 7.186}, "sites": [["Ti", "4a", 0, 0.0054, 0], ["I", "8b", 0.2416, 0.3062, 0.2344], ["O", "4a", 0, 0.0752, 0.2328], ["O", "8b", 0.1369, 0.1678, 0.5429], ["O", "8b", 0.1378, 0.1701, 0.9266], ["O", "8b", 0.1695, 0.4918, 0.7356]], "relaxed_in": "r²SCAN+rVV10", "starting_structure": "a calculated one from the Materials Project"}, "values": {"largest_r_pm_per_V": 25.2, "largest_n3r_pm_per_V": 305, "largest_n3r_over_the_permittivity_along_the_field_pm_per_V": 13.5, "of_the_largest_r": {"light_polarised": "along c", "field": "along c", "electrons_part_pm_per_V": 3.02, "ions_part_pm_per_V": 22.2, "clamped_permittivity_along_the_field": 22.6, "vibrations_that_give_most": [{"frequency_cm-1": 236, "part_pm_per_V": 11.4, "kinetic_energy": "54% on Ti and 45% on O"}, {"frequency_cm-1": 532, "part_pm_per_V": 7.59, "kinetic_energy": "92% on O"}]}, "r_pm_per_V": {"r33": 25.2, "r13": 7.64, "r51": 3.84, "r23": 2.08, "r42": 1.2}, "electrons_parts_pm_per_V": {"r33": 3.02, "r13": 0.55, "r51": 0.41, "r23": 0.18, "r42": 0.16}, "ions_parts_pm_per_V": {"r33": 22.2, "r13": 7.09, "r51": 3.42, "r23": 1.9, "r42": 1.04}, "refractive_indices_for_light_polarised": {"along a": 1.985, "along b": 2.127, "along c": 2.296}}, "ground_state": {"method": "r²SCAN+rVV10", "program": "dft", "energy_above_hull_meV_per_atom": 8, "magnetic_order": "none"}, "notes_on_the_results": {"notes": ["The electrons' response keeps r²SCAN's own gap, which is about 2.8 eV on its k-mesh, though a mesh can miss the band edges. The cell is clamped, as above its acoustic resonances, so the part that a piezoelectric strain adds is left out.", "The product n³r is largest for about the same light and field as r.", "The ratio of n³r to the clamped permittivity along the field is largest for about the same light and field as r."]}, "run_times": {"this_property": ["r²SCAN DFPT Raman tensors and χ⁽²⁾ with their ground state (20 atoms, 4×4×4 k-mesh, 180-point k-mesh for the density and further k-points of its own for the field's response): 2.1 min on 16 vCPUs (AMD EPYC).", "r²SCAN+rVV10 finite-difference Γ-point phonons with their ground state (20 atoms, 60 k-points): 5.1 min on 16 vCPUs (Intel Xeon).", "r²SCAN DFPT permittivity and Born charges with their ground state (20 atoms, 60 k-points, further k-points of its own for the field's response): 39 s on 16 vCPUs (AMD EPYC).", "Together these used 2.1 vCPU-hours."]}}